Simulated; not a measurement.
{"formula": "Ca2ZrTiSi2O10", "space_group": "P-1", "property": "point defect", "of": {"defect": "Al on Ti's site"}, "method": {"name": "HSE06 supercell at one k-point, with the atoms held where r²SCAN left them after a search in PBEsol, and corrected for its size", "program": "VASP 6.6.1, with our DFT code for the band gap and the permittivities, and pydefect 0.10.1 for the correction"}, "notes": ["Charges from +1 to −1 were calculated, in a supercell of 80 atoms whose images lie 10.2 Å apart. There, at one mean-value k-point, away from Γ, VASP relaxed nine defect structures with PBEsol, and then, with r²SCAN, the best at each charge that the defect held. A relaxation stops, often at its first step in the second functional, once it is predicted to gain under 4 meV more in the first or 8 meV in the second, and that gain is counted. One that runs out of steps may have up to 50 meV left. The size correction (after Kumagai and Oba) uses a static permittivity of 12 to 28 by axis.", "This Al has no valence electron left to give once the defect's charge is −1, so at +1 the further holes are on the host's atoms. Only the nearest neighbours are listed, so longer bonds may be left out.", "The remaining notes are on the crystal's structure and ground state.", "In a wide-gap oxide of Ti, V, Nb, Ta, Mo or W, the gap in r²SCAN is typically 0 to 15% below the measured edge of absorption, by our tests."], "caution": "Some of these results are doubtful; see the notes after them.", "values": {"host_band_gap_eV": 5.01, "stable_charges": [1, 0, -1], "transition_levels": [{"charges": "+1/0", "above_valence_band_eV": 1.18, "below_conduction_band_eV": 3.83}, {"charges": "0/-1", "above_valence_band_eV": 1.3, "below_conduction_band_eV": 3.72}]}, "structure": {"cell": {"a": 5.415, "b": 5.583, "c": 7.252, "alpha": 104.26, "beta": 102.65, "gamma": 106.41}, "sites": [["Ca", "2i", 0.3373, 0.6684, 0.7041], ["Zr", "1a", 0, 0, 0], ["Ti", "1b", 0, 0, 0.5], ["Si", "2i", 0.323, 0.6858, 0.2556], ["O", "2i", 0.0876, 0.9294, 0.7379], ["O", "2i", 0.0943, 0.6815, 0.3733], ["O", "2i", 0.2724, 0.3915, 0.1113], ["O", "2i", 0.323, 0.8888, 0.1289], ["O", "2i", 0.3894, 0.2396, 0.5691]], "relaxed_in": "r²SCAN", "starting_structure": "a calculated one from the Materials Project"}, "ground_state": {"method": "r²SCAN", "program": "our DFT code", "energy_above_hull_meV_per_atom": 10, "magnetic_order": "none"}, "notes_on_the_results": {"notes": ["VASP then ran HSE06 on three of the defect's structures and on the perfect cell, with the atoms held. Those are the states that were stable in r²SCAN or might become so, and the hybrid hasn't tested any other charge. The valence-band top is the perfect cell's highest level, moved by r²SCAN's step from its k-point to the true top, and the gap of 5.0 eV is HSE06's by our DFT code.", "As the Fermi level rises through the gap, the defect's charge goes from +1 to 0, then −1. (+1/0) lies 1.18 eV above the valence-band top and 3.83 eV below the conduction-band bottom. (0/−1) lies 1.30 eV above the valence-band top and 3.72 eV below the conduction-band bottom.", "Counting from the valence-band top, the study from r²SCAN's energies, in the same gap, has (+1/0) at 0.92 eV; (0/−1) at 1.31 eV.", "At a charge of −1, it has 6 O at 1.80 to 2.01 Å, where Ti had 6 O at 1.85 to 2.04 Å. At a charge of 0, with one unpaired electron and 75% of the atoms' spin on one O, it has 6 O at 1.78 to 2.01 Å, where Ti had 6 O at 1.85 to 2.04 Å. At a charge of +1, it has 6 O at 1.74 to 2.04 Å, where Ti had 6 O at 1.85 to 2.04 Å, and lies 0.3 Å off the site, and one O atom has moved 0.8 Å off its site, and two O have formed a bond of 1.53 Å.", "At a charge of +1, HSE06 leaves a force of 1.0 eV/Å, net of any in the perfect cell, on an atom, so that state might gain up to some tenths of an eV by relaxing.", "The charge 0 is stable by only 0.06 eV, which is within this method's error, so it may not be stable at all. In the study in r²SCAN, the last hole at a charge of +1 is bound hardly more deeply, if at all, than one that traps itself in the perfect crystal, which gains 1.06 eV with its self-interaction avoided. So it may belong or pass to the host, and that charge may not be stable. In such a compound of Ti, HSE06's gap may be too wide as well as too narrow, and the levels' depths err with it."], "on_the_method": {"known_error": "Only two deep acceptors' levels were checked, which were 0.06 and 0.13 eV deeper than measured."}}, "run_times": {"this_property": ["Our DFT code, r²SCAN single point (16 atoms, 60 k-points): 15 s on 4 vCPUs (Intel Xeon).", "Our DFT code, HSE06 single point with band energies (16 atoms, 36 k-points, bands at 2 k-points): 55 s on 16 vCPUs (AMD EPYC).", "Our DFT code, r²SCAN single point with band energies (16 atoms, 120 k-points, bands at 4 k-points): 9 s on 16 vCPUs (AMD EPYC).", "Our DFT code, r²SCAN DFPT Γ-point phonons, permittivity and Born charges with their ground state (16 atoms, 60 k-points, further k-points of its own for the field's response): 39 s on 16 vCPUs (AMD EPYC).", "pydefect, finite-size charge corrections, 10 runs: 2 to 3 s each on 4 vCPUs, summing to 22 s.", "Its runs, timed or not, include those on the perfect crystal, and the semilocal search for the defect's structures."]}}